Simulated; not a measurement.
{"material": "Ti₅Si₃ on InGaAs₂(001)", "family": "semiconductors under one contact", "design": {"semiconductor": "InGaAs2", "face": "(001)", "contact": "Ti5Si3"}, "name": "Ti₅Si₃ on InGaAs₂(001)", "semiconductor": "InGaAs2", "semiconductor_face": "(001)", "contact": "Ti5Si3", "contact_structure": "Mn₅Si₃ type", "contact_space_group": "P6_3/mcm", "spin": "none, so any magnetic order is left out", "terminating_element": null, "segregated_element": null, "method": "Periodic cells of alternating semiconductor and contact, each with two interfaces and its own orientation of the contact, which takes the strain. The learned potential PET-MAD chose each cell's endings and arrangement. Our DFT code then relaxed all but the semiconductor's middle in r²SCAN (PAW, 480 eV). A barrier joins r²SCAN's Fermi level to the bulk's HSE06 band edges through the electrostatic potential in that middle, with spin–orbit coupling in the valence edge. It and the interface energy are means of the cell's two interfaces. The interface energy is against the bulk semiconductor and the strained contact, whose strain energy is the learned potential's, at the chemical potentials given, which are in the middle of any range that is left free, and against the pure element for any added atoms. That with no reservoir has each cell at the potentials that favour it least, of those that the two crystals allow with the difference between the two mixed elements held as given. A relaxation has settled once its forces are under 0.12 eV/Å and the next step promises under 0.03 eV, or once they are under 0.35 eV/Å and two steps have gained under 0.03 eV.", "check_against_measurements": {"summary": "The calculated electron barriers were compared with 84 published values, for cleanly laid metals and a few silicides on 16 semiconductors, and their difference between two semiconductors under one contact was 0.42 eV off (root mean square), or 0.38 eV without two partly finished cases. Diamond, SiC, GaN and ZnO were then set aside, as their barriers had been 0.6 to 1.2 eV off in separate checks of changing the contact, and on the other eleven it was 0.30 eV off, against 0.58 eV for predicting none, with barriers that were 0.16 eV too low on average, and nearly 0.4 eV on ZnS, ZnTe and CdTe. The difference between two contacts on one III–V crystal was worse than predicting none, and so was that between two nitrides or other such compounds on Si or Ge. On Ge, counting a later comparison, six of the seven contacts that were calculated under 0.35 eV measure 0.49 to 0.60. The ordered alloys, InAs, GaSb, AlSb, AlP, BP, BAs, BeTe, CdSe, the polar faces of CdS, compound contacts on any of these but Si and Ge, hole barriers, interface energies and the effect of changing the face are unchecked.", "properties": {"electron barrier": {"bar": "missed, with an error in a change of 0.42 eV, against a bar of 0.40 and 1.50 for predicting no change, once two partly finished cases are counted", "least_change_taken_as_resolved": "0.45 eV"}}, "failed": {"a barrier's change between two contacts on one III–V crystal": "an error in a change of 0.22 eV, against a bar of 0.40 and 0.17 for predicting no change", "a barrier's change between two nitrides or other such compounds on Si or Ge": "an error in a change of 0.36 eV, against a bar of 0.40 and 0.26 for predicting no change"}}, "notes": ["with one cell, the barrier is that of the arrangement found, and another search could give a different one", "arsenic's chemical potential is against its layers as r²SCAN relaxed them, which lie much further apart than in grey arsenic", "every interface is clean and at 0 K; the search lets the outer 3 to 4 Å of each crystal mix, which for a reactive metal can take up most or all of the contact, as that may be only 11 Å thick", "the search is short and can miss the lowest arrangement, and the barriers have no image lowering or band bending", "the k-mesh is shifted to leave out the zone's centre, so states at a band's very edge aren't sampled; a negative barrier means that the Fermi level lies in the band, and its size is rough", "VASP supplied the band edges' small steps from the k-mesh to the true extrema, and the spin–orbit shift", "the two mixed elements' chemical potentials differ as the energies of formation of InAs and GaAs do, or as nearly as the contact allows", "InGaAs₂ is an ordered crystal, which stands for the alloy with equal parts"], "caution": "Some of these results are doubtful; see the notes after them.", "electron_barrier_eV": -0.0, "hole_barrier_eV": 0.52, "hse06_band_gap_eV": 0.52, "interface_energy_J_per_m2": 0.49, "interface_energy_with_no_reservoir_J_per_m2": 1.08, "values_are": "means over the cells", "cells_without_a_result": 0, "barrier_standard_error_eV": 0.2, "barrier_standard_error_is": "from the difference between a cell's two interfaces", "chemical_potentials_against_the_elements_eV": {"In": -0.36, "Ga": -0.49, "As": -0.36, "Ti": -0.65, "Si": -1.08}, "cells": [{"contact_face": "(11-21)", "contact_strains_percent": [3.9, 1.9], "area_angstrom2": 86.3, "formula": "As41Ga18In20Si24Ti48", "electron_barrier_eV": -0.0, "hole_barrier_eV": 0.52, "interface_energy_J_per_m2": 0.49, "rough_electron_barriers_at_the_semiconductors_upper_and_lower_faces_from_the_field_in_its_middle_eV": [-0.21, 0.2], "depth_of_the_deepest_atom_whose_bonding_differs_from_the_bulks_angstrom": 4.4, "k_mesh": [4, 4, 1], "largest_force_eV_per_angstrom": 0.036, "relaxation_settled": true, "thickest_mixed_layer_angstrom": 1.0, "contact_atoms": 72, "contact_atoms_over_3.6_angstrom_from_the_semiconductors": 42, "structure_from_the_learned_potential": {"lattice_angstrom": [[4.154, 8.308, 0.0], [-8.308, 4.154, 0.0], [-0.755, 0.061, 36.08]], "species": ["Ti", "Ti", "Ti", "Ti", "Ti", "Ti", "Ti", "Si", "Si", "Si", "Ti", "Ti", "Si", "Ti", "Si", "Si", "Ti", "Ti", "Ti", "Ti", "Ti", "Ti", "As", "As", "As", "As", "As", "As", "In", "In", "In", "In", "In", "As", "As", "As", "As", "As", "Ga", "Ga", "Ga", "Ga", "Ga", "As", "As", "As", "As", "As", "In", "In", "In", "In", "In", "As", "As", "As", "As", "As", "Ga", "Ga", "Ga", "Ga", "Ga", "As", "As", "As", "As", "As", "In", "In", "In", "In", "In", "As", "As", "As", "As", "As", "Ga", "Ga", "Ga", "Ga", "Ga", "As", "As", "As", "As", "As", "In", "In", "In", "In", "In", "As", "As", "Ti", "Ga", "As", "Ga", "As", "As", "Ti", "Ga", "Ti", "Ti", "Ti", "Ti", "Ti", "Ti", "Ti", "Si", "Si", "Si", "Ti", "Ti", "Si", "Si", "Si", "Ti", "Ti", "Ti", "Ti", "Ti", "Ti", "Ti", "Ti", "Si", "Si", "Si", "Ti", "Ti", "Si", "Si", "Si", "Ti", "Ti", "Ti", "Ti", "Ti", "Ti", "Ti", "Ti", "Si", "Si", "Si", "Ti", "Ti", "Si", "Si", "Si", "Ti"], "cartesian_positions_angstrom": [[0.826, 4.653, -16.186], [-4.362, 9.854, -16.17], [-1.329, 2.19, -16.173], [-1.2, 9.166, -16.15], [-3.243, 6.674, -16.122], [-6.493, 5.594, -16.115], [-4.043, 3.664, -15.341], [-1.57, 4.633, -15.023], [-2.459, 11.279, -14.949], [0.976, 9.313, -14.794], [-0.54, 7.065, -14.642], [3.543, 8.442, -14.631], [2.035, 6.235, -14.596], [-5.409, 7.791, -14.375], [0.444, 2.648, -14.369], [-2.887, 8.45, -14.348], [-1.913, 2.571, -13.216], [-0.968, 9.825, -13.179], [-2.735, 5.873, -13.108], [0.393, 4.971, -13.026], [-6.495, 4.712, -12.98], [-4.174, 10.376, -12.991], [-4.14, 3.811, -12.684], [-0.587, 7.433, -12.139], [3.382, 8.63, -12.118], [-6.428, 7.252, -12.076], [-4.015, 7.961, -12.078], [-1.306, 4.254, -11.367], [1.944, 6.222, -10.678], [-2.225, 10.773, -10.542], [-1.986, 1.966, -10.11], [-6.302, 5.44, -10.051], [-2.062, 6.374, -9.991], [-0.11, 10.376, -8.814], [-4.262, 10.418, -8.813], [-4.227, 6.245, -8.599], [0.15, 6.295, -8.611], [0.039, 2.049, -8.502], [-4.118, 4.117, -7.311], [-4.173, 8.4, -7.344], [-0.045, -0.078, -7.262], [0.038, 4.207, -7.249], [-0.007, 8.36, -7.294], [-6.223, 4.127, -5.94], [2.109, 4.166, -5.909], [2.049, 8.317, -5.9], [-2.061, 4.149, -5.924], [-2.094, 8.32, -5.949], [-2.077, 10.385, -4.323], [-6.231, 6.231, -4.323], [2.077, 6.231, -4.323], [-2.077, 2.077, -4.323], [-2.077, 6.231, -4.323], [-4.154, 2.077, -2.726], [-4.154, 6.231, -2.726], [-4.154, 10.385, -2.726], [0.0, 2.077, -2.726], [0.0, 6.231, -2.726], [-4.154, 4.154, -1.363], [-4.154, 8.308, -1.363], [0.0, 0.0, -1.363], [0.0, 4.154, -1.363], [0.0, 8.308, -1.363], [-6.231, 4.154, 0.0], [2.077, 4.154, 0.0], [2.077, 8.308, 0.0], [-2.077, 4.154, 0.0], [-2.077, 8.308, 0.0], [-2.077, 10.385, 1.597], [-6.231, 6.231, 1.597], [2.077, 6.231, 1.597], [-2.077, 2.077, 1.597], [-2.077, 6.231, 1.597], [-4.154, 2.077, 3.195], [-4.154, 6.231, 3.195], [-4.154, 10.385, 3.195], [0.0, 2.077, 3.195], [0.0, 6.231, 3.195], [-4.154, 4.154, 4.557], [-4.154, 8.308, 4.557], [0.0, 0.0, 4.557], [0.0, 4.154, 4.557], [0.0, 8.308, 4.557], [-6.254, 4.077, 5.837], [2.081, 4.198, 5.983], [2.12, 8.092, 6.014], [-2.12, 4.197, 6.024], [-2.048, 8.253, 5.912], [-1.081, 6.291, 7.362], [-6.259, 6.166, 7.402], [-2.135, 1.953, 7.41], [-2.14, 10.295, 7.468], [1.802, 6.047, 7.935], [-4.074, 8.435, 9.198], [-0.138, 2.905, 9.143], [-2.525, 4.131, 9.472], [-5.101, 5.066, 9.476], [0.093, 10.12, 9.57], [-2.694, 11.424, 9.742], [3.242, 8.129, 10.014], [-1.491, 6.471, 10.016], [0.798, 7.596, 10.393], [-6.055, 7.547, 10.458], [-2.02, 9.03, 10.884], [-1.882, 2.068, 11.002], [-5.09, 9.858, 11.063], [-7.299, 5.428, 11.103], [0.051, 4.58, 11.129], [-3.822, 6.513, 11.192], [-4.708, 3.421, 11.717], [-2.366, 4.427, 12.162], [-3.043, 11.119, 12.258], [0.31, 9.11, 12.458], [-1.298, 7.005, 12.562], [2.889, 8.377, 12.578], [1.277, 6.228, 12.681], [-3.586, 8.333, 12.939], [-0.196, 2.498, 12.969], [-6.127, 7.735, 13.21], [-3.684, 5.65, 14.016], [-6.846, 4.612, 14.018], [-0.573, 4.943, 14.038], [-4.784, 10.47, 14.062], [-2.672, 2.469, 14.03], [-1.599, 9.755, 14.043], [0.792, 7.702, 14.844], [-0.999, 0.442, 15.126], [-1.722, 7.127, 15.117], [1.688, 5.005, 15.431], [0.079, 2.872, 15.51], [-4.04, 8.426, 15.501], [-5.654, 6.284, 15.589], [-2.964, 10.863, 15.929], [-2.251, 4.176, 15.91], [-4.776, 3.643, 16.19], [-2.36, 1.571, 16.987], [-1.315, 8.841, 16.987], [-3.398, 6.367, 16.991], [-7.51, 4.994, 17.0], [2.871, 6.676, 17.004], [-0.257, 5.635, 16.994], [-6.134, 7.721, 17.831], [-3.767, 8.805, 18.056], [-0.368, 3.011, 18.055], [-5.259, 5.093, 18.394], [-2.732, 11.269, 18.513], [-2.679, 4.354, 18.48], [-4.31, 2.226, 18.549], [-1.578, 6.781, 18.867], [3.247, 8.392, 18.874], [0.752, 7.838, 19.195]]}, "structure_relaxed_in_r2scan": {"lattice_angstrom": [[4.154, 8.308, 0.0], [-8.308, 4.154, 0.0], [-0.782, 0.078, 36.039]], "species": ["Ti", "Ti", "Ti", "Ti", "Ti", "Ti", "Ti", "Si", "Si", "Si", "Ti", "Ti", "Si", "Ti", "Si", "Si", "Ti", "Ti", "Ti", "Ti", "Ti", "Ti", "As", "As", "As", "As", "As", "As", "In", "In", "In", "In", "In", "As", "As", "As", "As", "As", "Ga", "Ga", "Ga", "Ga", "Ga", "As", "As", "As", "As", "As", "In", "In", "In", "In", "In", "As", "As", "As", "As", "As", "Ga", "Ga", "Ga", "Ga", "Ga", "As", "As", "As", "As", "As", "In", "In", "In", "In", "In", "As", "As", "As", "As", "As", "Ga", "Ga", "Ga", "Ga", "Ga", "As", "As", "As", "As", "As", "In", "In", "In", "In", "In", "As", "As", "Ti", "Ga", "As", "Ga", "As", "As", "Ti", "Ga", "Ti", "Ti", "Ti", "Ti", "Ti", "Ti", "Ti", "Si", "Si", "Si", "Ti", "Ti", "Si", "Si", "Si", "Ti", "Ti", "Ti", "Ti", "Ti", "Ti", "Ti", "Ti", "Si", "Si", "Si", "Ti", "Ti", "Si", "Si", "Si", "Ti", "Ti", "Ti", "Ti", "Ti", "Ti", "Ti", "Ti", "Si", "Si", "Si", "Ti", "Ti", "Si", "Si", "Si", "Ti"], "cartesian_positions_angstrom": [[0.832, 4.643, -16.169], [-4.365, 9.852, -16.175], [-1.299, 2.198, -16.148], [-1.216, 9.159, -16.154], [-3.241, 6.684, -16.121], [-6.472, 5.596, -16.109], [-4.034, 3.657, -15.316], [-1.558, 4.618, -15.004], [-2.447, 11.271, -14.954], [0.982, 9.303, -14.805], [-0.519, 7.072, -14.649], [3.535, 8.448, -14.633], [2.033, 6.258, -14.578], [-5.411, 7.85, -14.344], [0.468, 2.645, -14.327], [-2.896, 8.453, -14.336], [-1.9, 2.514, -13.186], [-0.968, 9.813, -13.194], [-2.722, 5.872, -13.081], [0.402, 4.971, -13.024], [-6.493, 4.625, -12.911], [-4.163, 10.388, -13.016], [-4.112, 3.765, -12.653], [-0.548, 7.41, -12.151], [3.392, 8.585, -12.095], [-6.447, 7.225, -12.085], [-4.003, 7.991, -12.075], [-1.309, 4.237, -11.363], [1.962, 6.174, -10.667], [-2.218, 10.82, -10.542], [-2.015, 1.94, -10.13], [-6.298, 5.448, -10.034], [-2.085, 6.361, -10.023], [-0.125, 10.38, -8.786], [-4.256, 10.412, -8.803], [-4.232, 6.245, -8.58], [0.128, 6.294, -8.62], [0.017, 2.055, -8.504], [-4.118, 4.119, -7.296], [-4.178, 8.397, -7.333], [-0.051, -0.073, -7.262], [0.033, 4.216, -7.257], [-0.024, 8.352, -7.293], [-6.229, 4.13, -5.933], [2.1, 4.167, -5.906], [2.038, 8.317, -5.898], [-2.058, 4.149, -5.918], [-2.104, 8.32, -5.937], [-2.077, 10.385, -4.323], [-6.231, 6.231, -4.323], [2.077, 6.231, -4.323], [-2.077, 2.077, -4.323], [-2.077, 6.231, -4.323], [-4.154, 2.077, -2.726], [-4.154, 6.231, -2.726], [-4.154, 10.385, -2.726], [0.0, 2.077, -2.726], [0.0, 6.231, -2.726], [-4.154, 4.154, -1.363], [-4.154, 8.308, -1.363], [0.0, 0.0, -1.363], [0.0, 4.154, -1.363], [0.0, 8.308, -1.363], [-6.231, 4.154, 0.0], [2.077, 4.154, 0.0], [2.077, 8.308, 0.0], [-2.077, 4.154, 0.0], [-2.077, 8.308, 0.0], [-2.077, 10.385, 1.597], [-6.231, 6.231, 1.597], [2.077, 6.231, 1.597], [-2.077, 2.077, 1.597], [-2.077, 6.231, 1.597], [-4.154, 2.077, 3.195], [-4.154, 6.231, 3.195], [-4.154, 10.385, 3.195], [0.0, 2.077, 3.195], [0.0, 6.231, 3.195], [-4.154, 4.154, 4.557], [-4.154, 8.308, 4.557], [0.0, 0.0, 4.557], [0.0, 4.154, 4.557], [0.0, 8.308, 4.557], [-6.255, 4.081, 5.819], [2.092, 4.205, 5.982], [2.127, 8.07, 6.016], [-2.113, 4.196, 6.034], [-2.053, 8.262, 5.915], [-1.006, 6.307, 7.322], [-6.231, 6.163, 7.4], [-2.11, 1.93, 7.438], [-2.048, 10.328, 7.476], [1.806, 5.966, 8.028], [-4.072, 8.35, 9.199], [-0.078, 2.934, 9.119], [-2.557, 4.112, 9.443], [-5.112, 4.985, 9.45], [0.05, 10.17, 9.593], [-2.758, 11.389, 9.749], [3.221, 8.137, 9.944], [-1.522, 6.449, 9.992], [0.752, 7.616, 10.348], [-6.053, 7.524, 10.418], [-2.032, 9.017, 10.821], [-1.886, 2.039, 10.937], [-5.095, 9.863, 11.007], [-7.246, 5.372, 11.122], [0.051, 4.567, 11.088], [-3.855, 6.427, 11.197], [-4.703, 3.416, 11.753], [-2.354, 4.395, 12.138], [-3.057, 11.071, 12.241], [0.311, 9.08, 12.439], [-1.327, 7.001, 12.522], [2.891, 8.365, 12.516], [1.255, 6.246, 12.627], [-3.623, 8.355, 12.87], [-0.217, 2.5, 12.922], [-6.167, 7.756, 13.164], [-3.685, 5.62, 13.985], [-6.857, 4.591, 13.987], [-0.57, 4.944, 14.003], [-4.808, 10.462, 14.025], [-2.675, 2.44, 14.006], [-1.608, 9.722, 14.016], [0.788, 7.688, 14.806], [-1.015, 0.439, 15.089], [-1.72, 7.11, 15.09], [1.68, 5.008, 15.409], [0.069, 2.867, 15.471], [-4.043, 8.415, 15.444], [-5.661, 6.282, 15.536], [-2.965, 10.852, 15.897], [-2.262, 4.165, 15.877], [-4.789, 3.659, 16.179], [-2.364, 1.579, 16.955], [-1.337, 8.84, 16.964], [-3.416, 6.368, 16.957], [-7.508, 4.997, 16.963], [2.879, 6.693, 16.952], [-0.284, 5.622, 16.949], [-6.146, 7.716, 17.783], [-3.795, 8.825, 18.004], [-0.375, 3.014, 18.025], [-5.267, 5.103, 18.384], [-2.73, 11.286, 18.474], [-2.698, 4.357, 18.449], [-4.314, 2.212, 18.54], [-1.585, 6.783, 18.83], [3.23, 8.412, 18.836], [0.741, 7.843, 19.164]]}}], "notes_on_the_results": {"notes": ["at electron barriers under 0.17 eV the Fermi level is inside r²SCAN's own conduction band, whose electrons may hold the barrier up", "the search could add or remove atoms at the chemical potentials given, as if from a reservoir, and the interface energy includes what that gained; had the two crystals been their only source, with pure elements left over or the alloy's proportions shifted, the same cells would give 1.08 J/m², or less if those elements reacted in turn", "along (001) this ordered alloy is a stack of pure planes, and the search tried only three of each face's four endings, so which parent compound's layer meets the contact, and a surplus of up to a plane, may come from that limit or from only a slight preference", "the calculated gap is 0.2 to 0.4 eV narrower than the measured one"]}, "run_times": ["structure search with the learned potential PET-MAD (151 atoms): 831 s on 16 vCPUs (AMD EPYC).", "r²SCAN relaxation in our DFT code (151 atoms): 302 s on 16 vCPUs (AMD EPYC).", "r²SCAN single point in our DFT code (151 atoms): 299 s on 60 vCPUs (AMD EPYC)."]}